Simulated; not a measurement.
{"formula": "Tl3NpV2S6", "space_group": "C2/m", "property": "relaxed structure and formation energy", "method": {"name": "r²SCAN", "program": "dft", "known_error": "On compounds of Pa to Cm in our tests, with or without rVV10, it missed over 50 measured formation enthalpies by 0.07 to 0.08 eV per atom and 147 volumes by 2.2% on average."}, "notes": ["A learned potential took the relaxation's first steps, and DFT finished it. No distortion of lower symmetry was looked for, except any that an order of spins or orbitals brings, so the crystal may be unstable against one.", "The values with spin–orbit coupling rest on a further run, with no atom moved and the spins started along c. All the others leave it out. With Pa to Cm we haven't tested the coupling's effect on the formation energy against measurement, and it can differ much between functionals and between programs.", "The hull is built from a list of measured and predicted phases of these elements, in the same method. Most of those were relaxed by a learned potential and then loosely by DFT, which in a few left the potential's cell as it was.", "In our tests the cohesive energies of 22 transition metals missed by 0.4 eV per atom on average, and a compound carries its elements' errors in proportion.", "In our tests the cohesive energies of Th to Cm missed by up to 1 eV per atom.", "Without spin–orbit coupling, which lowers free atoms of Tl, Pb, Bi and Po, the cohesive energy is too high.", "A label such as Tl1 counts that element's sites, in the structure's order.", "Our list of phases has no other structure of this formula, so none was compared.", "A partly filled 5f shell has several states in r²SCAN, and a calculation can end in one that is up to 0.1 eV per atom above the lowest, with another gap and another ranking of the magnetic orders.", "The moments on neptunium are the spins alone, without the orbital moment, which opposes the spin and is usually as large or larger. The real moments on neptunium, and their order, may be quite different, or they may vanish.", "Neptunium has no stable isotope, so this crystal is radioactive.", "Without a U, r²SCAN can turn an insulating sulfide or selenide with moments into a metal, as r²SCAN did GaV₄S₈ in our tests, though most such metals had no gap in HSE06 either.", "r²SCAN can give a metal moments that are too large, or that the real one lacks, and can choose the wrong order."], "caution": "Some of these results are doubtful; see the notes after them.", "values": {"formation_energy_eV_per_atom": -1.13, "energy_above_hull_meV_per_atom": 43, "cohesive_energy_eV_per_atom": 4.27, "band_gap_eV": 0.0, "states_at_fermi_level_per_eV_per_atom": 0.35, "unenhanced_sommerfeld_coefficient_mJ_per_K2_per_mol_of_atoms": 0.83, "density_g_per_cm3": 6.93, "volume_Å3_per_atom": 22.86, "magnetic_order": "ferromagnetic", "kind_of_order_is_decided_in_this_method": false, "net_moment_μB_per_formula_unit": 8.0, "formation_energy_with_spin_orbit_eV_per_atom": -1.089, "band_gap_with_spin_orbit_eV": 0.0, "states_at_fermi_level_with_spin_orbit_per_eV_per_atom": 0.36, "dimensions_of_bonding": 3, "is_polar": false, "nearest_neighbours_Å": {"V–S": 2.5, "Np–S": 2.69, "Tl–S": 3.12}, "neighbours": {"Tl1": "6 S (2 at 3.12 and 4 at 3.24 Å) and 6 Tl (4 at 3.74 and 2 at 3.81 Å)", "Tl2": "6 S (2 at 3.12, 2 at 3.24 and 2 at 3.25 Å) and 6 Tl (1 at 3.67, 2 at 3.74 and 3 at 3.81 Å)", "Np": "6 S (2 at 2.69 and 4 at 2.71 Å) [NpS₆ octahedron, angles 83 to 97°]", "V": "6 S (2 at 2.50 and 4 at 2.52 Å) [VS₆ octahedron, angles 82 to 93°]", "S1": "2 V at 2.50 Å, 1 Np at 2.69 Å and 3 Tl (1 at 3.12 and 2 at 3.25 Å)", "S2": "2 V at 2.52 Å, 1 Np at 2.71 Å and 3 Tl (1 at 3.12 and 2 at 3.24 Å)"}, "shortest_distances_of_other_pairs_Å": {"Np–V": 3.76, "V–V": 3.76}, "lowest_mixture_of_other_formulas": [{"formula": "Tl4NpS4", "space_group": "C2/m", "share_of_atoms": 0.55, "formation_energy_eV_per_atom": -0.99, "structure_is_from": "Alexandria"}, {"formula": "V3S4", "space_group": "C2/m", "share_of_atoms": 0.389, "formation_energy_eV_per_atom": -1.304, "structure_is_from": "the Materials Project"}, {"formula": "Np2S3", "space_group": "Pnma", "share_of_atoms": 0.056, "formation_energy_eV_per_atom": -2.181, "structure_is_from": "the Materials Project"}, {"formula": "Tl", "share_of_atoms": 0.006}], "energy_above_that_mixture_meV_per_atom": 43}, "structure": {"cell": {"a": 6.525, "b": 11.286, "c": 7.759, "beta": 106.26}, "sites": [["Tl", "2a", 0, 0, 0], ["Tl", "4g", 0, 0.3376, 0], ["Np", "2d", 0, 0.5, 0.5], ["V", "4h", 0, 0.1668, 0.5], ["S", "4i", 0.204, 0, 0.681], ["S", "8j", 0.2402, 0.3221, 0.6869]], "relaxed_in": "r²SCAN", "before_relaxation": {"source": "a calculated one from the Alexandria database", "space_group": "C2/m", "cell": {"a": 6.405, "b": 11.102, "c": 7.916, "beta": 106.01}, "sites": [["Tl", "2a", 0, 0, 0], ["Tl", "4g", 0, 0.3395, 0], ["Np", "2d", 0, 0.5, 0.5], ["V", "4h", 0, 0.1671, 0.5], ["S", "4i", 0.2006, 0, 0.6782], ["S", "8j", 0.2423, 0.3202, 0.6831]]}}, "notes_on_the_results": {"notes": ["The states at the Fermi level are averaged over about 0.1 eV. Its bands overlap so little that this average may be what gives it most of them, so they and the Sommerfeld coefficient are only rough.", "Opposed spins lay about as low or lower in the rougher runs, and that order may not have been relaxed in the structure by which parallel spins then gained, so the kind of order isn't decided.", "Through its 6 S, each Tl shares edges with 6 Tl, 2 Np and 4 V, and corners with 2 Np and 4 V. Through its 6 S, Np shares edges with 6 Tl and 6 V, and corners with 6 Tl. Through its 6 S, V shares edges with 6 Tl, 3 Np and 3 V, and corners with 6 Tl.", "The formation energy is relative to hcp Tl, α-Np, bcc V and orthorhombic S₈.", "Any gap is under 0.05 eV, as the valence and conduction bands touch or nearly do. r²SCAN puts the filled 5f levels of neptunium too high and the empty ones too low, which can close a gap, and then makes its magnetic order unreliable."]}, "run_times": {"relaxation_and_ground_state": ["The learned potential PET-OMat, first guess at the structure, which DFT may not use (12 atoms): 8 s on 4 vCPUs (AMD EPYC).", "r²SCAN single point (12 atoms, 40 k-points, spin-polarised): 4.0 min on 4 vCPUs (Intel Xeon).", "r²SCAN single point, 23 runs (spin-polarised): from 34 s (12 atoms, 135 k-points, light settings) to 9.3 min (48 atoms, 48 k-points, light settings) on 16 vCPUs (Intel Xeon), summing to 66 min.", "r²SCAN relaxation, 8 runs (spin-polarised): from 3.3 min (12 atoms, 180 k-points, 7 steps) to 1.8 h (24 atoms, 84 k-points, 13 steps) on 16 vCPUs (Intel Xeon), summing to 2.8 h.", "r²SCAN single point with band energies, 2 runs (12 atoms, 384 k-points, spin-polarised): 2.2 min (bands at 44 k-points) and 12 min (bands at 404 k-points) on 16 vCPUs.", "r²SCAN single point with density of states (12 atoms, 75 k-points, 600-point k-mesh for the density of states, spin-polarised): 2.0 min on 16 vCPUs (Intel Xeon).", "r²SCAN+SOC single point with density of states (12 atoms, 75 k-points, 600-point k-mesh for the density of states): 9.7 min on 16 vCPUs (AMD EPYC).", "Together these used 70 vCPU-hours."]}}